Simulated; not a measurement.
{"formula": "BaYCuFeO5", "space_group": "P4mm", "property": "lattice thermal conductivity", "of": {"temperature_K": 600}, "method": {"name": "the phonons' Boltzmann equation with three-phonon, four-phonon and isotope scattering but none by spins, and wave-like tunnelling between branches, on forces from r²SCAN+U", "program": "The DFT code, phono3py 4.13 and FourPhonon 1.3, with our own scripts for the force constants", "known_error": "In our test of r²SCAN near 300 K on 7 crystals with such strongly damped phonons, it was typically a factor of 1.4 from the measured value, and mostly too low. None of those was a metal or a magnet, or held hydrogen."}, "notes": ["The crystal is taken as perfectly ordered, and any mixing of its elements on one kind of site, as in a solid solution, would usually lower the conductivity, and greatly if their masses differ widely.", "The conductivity is a mean over directions, for the perfect lattice as it is at 0 K, whether or not that survives to this temperature.", "The force constants were fitted to the forces in 66 randomly displaced supercells, with Born charges found by perturbation theory with PBEsol+U, on the crystal as relaxed in that, with a U of 7 eV on Cu and 3.5 eV on Fe.", "The forces are those of the antiferromagnetic state that was calculated, at 0 K. Heat that the spins carry is left out, and so is their scattering of phonons. That scattering would lower the lattice's part, above all where the spins are disordered. In our test at 300 K, MnF₂, MnO and MnTe, and NiO and Fe₂O₃ with a U, came out at 0.7 to 1.4 times their measured conductivities, but Cr₂O₃ at 3.4 times.", "The strongest bonds set the cubic forces' share, which says little of a loosely held atom.", "The carriers' medians are weighted by the heat that each mode carries, and that of the free path needn't be the product of the other two. These medians follow whichever modes still carry the heat, so more scattering can raise them.", "The carriers' speed along a direction is only its part that way, and the figures that name no direction are of the mean.", "Branches are counted from the lowest at each wavevector.", "The phonons' mesh has 1,183 wavevectors, and a listed mode's share of the heat is that of all its equivalent wavevectors together. The modes nearest Γ also stand for the longer waves that the mesh misses, so their shares, and those of the lowest frequencies, depend on the mesh.", "Tunnelling between branches is in the conductivity, and is left out of the shares of the heat and of the medians.", "The grains' walls are taken to scatter every phonon. The values by axis within one grain have the bulk crystal's tunnelling.", "The heat capacity and the diffusivity too are the vibrations' alone.", "Wavevectors q are in the reciprocal axes of the conventional cell.", "The remaining notes are on the crystal's structure and ground state.", "r²SCAN+U can choose the wrong magnetic order, or give one to a crystal that really has none."], "caution": "Some of these results are doubtful; see the notes after them.", "structure": {"cell": {"a": 3.859, "c": 7.779}, "sites": [["Ba", "1a", 0, 0, 0], ["Y", "1a", 0, 0, 0.4674], ["Cu", "1b", 0.5, 0.5, 0.2576], ["Fe", "1b", 0.5, 0.5, 0.7111], ["O", "1b", 0.5, 0.5, 0.949], ["O", "2c", 0.5, 0, 0.2803], ["O", "2c", 0.5, 0, 0.644]], "relaxed_in": "r²SCAN+U (U = 2.5 eV on Fe)", "starting_structure": "a calculated one from the Materials Project"}, "values": {"conductivity_W_per_m_K": 2.6, "conductivity_by_axis_W_per_m_K": {"a": 3.2, "b": 3.2, "c": 1.4}, "isotopically_pure_conductivity_W_per_m_K": 2.6, "conductivity_in_100_nm_grains_W_per_m_K": 2.2, "conductivity_by_axis_within_one_100_nm_grain_W_per_m_K": {"a": 2.8, "b": 2.8, "c": 1.1}, "frequency_below_which_heat_is_carried_in_100_nm_grains_cm-1": {"50%": 94, "90%": 407}, "percent_of_heat_by_the_lowest_three_branches_in_100_nm_grains": 50, "lattice_thermal_diffusivity_mm2_per_s": 0.84, "isochoric_heat_capacity_MJ_per_m3_K": 3.05, "heat_carriers": {"median_free_path_nm": 5.7, "median_speed_km_per_s": 2.8, "median_lifetime_ps": 2.6, "percent_of_heat_capacity_that_carries_half_the_heat": 1.3}, "heat_carriers_along_the_best_direction": {"median_speed_km_per_s": 2.4, "median_lifetime_ps": 1.9, "percent_of_heat_capacity_that_carries_half_the_heat": 1.1}, "heat_carriers_along_the_worst_direction": {"median_speed_km_per_s": 2.0, "median_lifetime_ps": 6.6, "percent_of_heat_capacity_that_carries_half_the_heat": 0.13}, "frequency_below_which_heat_is_carried_cm-1": {"50%": 70, "90%": 359}, "percent_of_heat_by_frequency_cm-1": {"0 to 50": 32, "50 to 100": 28, "100 to 150": 12, "150 to 200": 7, "200 to 250": 6, "250 to 300": 3, "300 to 350": 2, "350 to 400": 2, "400 to 450": 2, "450 to 500": 3, "over 500": 3}, "percent_of_heat_by_branch": {"1": 15, "2": 23, "3": 20, "4": 5, "5": 4, "6": 3, "7 to 27": 28}, "modes_that_carry_the_most_heat": [{"branch": 2, "at": "q = (1/13, 0, 0)", "equivalent_wavevectors": 4, "frequency_cm-1": 30, "speed_km_per_s": 4.3, "lifetime_ps": 31, "percent_of_heat": 6.3}, {"branch": 3, "at": "q = (1/13, 0, 0)", "equivalent_wavevectors": 4, "frequency_cm-1": 44, "speed_km_per_s": 6.3, "lifetime_ps": 10, "percent_of_heat": 4.6}, {"branch": 3, "at": "q = (1/13, 0, 1/7)", "equivalent_wavevectors": 8, "frequency_cm-1": 52, "speed_km_per_s": 5.7, "lifetime_ps": 6.7, "percent_of_heat": 4.0}, {"branch": 2, "at": "q = (1/13, 0, 1/7)", "equivalent_wavevectors": 8, "frequency_cm-1": 34, "speed_km_per_s": 3.8, "lifetime_ps": 12, "percent_of_heat": 3.3}, {"branch": 3, "at": "q = (0, 0, 1/7)", "equivalent_wavevectors": 2, "frequency_cm-1": 30, "speed_km_per_s": 4.8, "lifetime_ps": 25, "percent_of_heat": 2.9}, {"branch": 1, "at": "q = (1/13, 0, 1/7)", "equivalent_wavevectors": 8, "frequency_cm-1": 26, "speed_km_per_s": 2.7, "lifetime_ps": 18, "percent_of_heat": 2.3}, {"branch": 1, "at": "q = (1/13, 0, 0)", "equivalent_wavevectors": 4, "frequency_cm-1": 20, "speed_km_per_s": 3.0, "lifetime_ps": 18, "percent_of_heat": 1.9}, {"branch": 3, "at": "q = (1/13, 1/13, 0)", "equivalent_wavevectors": 4, "frequency_cm-1": 66, "speed_km_per_s": 5.8, "lifetime_ps": 5.8, "percent_of_heat": 1.8}], "heat_capacity_weighted_anharmonic_linewidth_percent_of_frequency": 6.7, "cubic_forces_at_classical_thermal_displacements_percent_of_harmonic": 25, "four_phonon_percent_of_heat_carrying_phonons_scattering": 13, "tunnelling_percent_of_conductivity": 20}, "ground_state": {"method": "r²SCAN+U", "program": "dft", "energy_above_hull_meV_per_atom": 0, "magnetic_order": "antiferromagnetic"}, "notes_on_the_results": {"notes": ["The conductivity would be 12% higher without four-phonon scattering, and unchanged in the relaxation-time approximation.", "Our own correction for the longest sound waves, which phono3py's mesh samples poorly, gives 10% of the conductivity.", "Tunnelling isn't calculated again for the mean values without four-phonon scattering, with one isotope of each element and in grains, but is held at 0.52 W/(m K).", "By the fitted force constants, the lowest optical mode at Γ is 93 cm⁻¹, moving the atoms mostly perpendicular to c, with 62% of its kinetic energy on Ba and 24% on Y; and the lowest mode of the waves that double the cell, at Z, is 56 cm⁻¹, moving the atoms mostly perpendicular to c, with 79% of its kinetic energy on Ba.", "At 600 K its phonons are strongly damped. Heat then also shifts their frequencies, which is left out, and can change the value by a third or more.", "A separate calculation of its harmonic spectrum, by frozen waves, found no imaginary mode at its own wavevectors.", "The remaining notes are on the crystal's structure and ground state.", "The crystal has moments on Cu, which has no U, and in our tests on such compounds the gap in r²SCAN+U was typically a third of HSE06's."]}, "run_times": {"this_property": ["Drawing of randomly displaced supercells: 1 s on 4 vCPUs (AMD EPYC).", "r²SCAN+U single point, 70 runs (spin-polarised): from 19 s (54 atoms, 6 k-points) to 1.8 min (90 atoms, 2×2×2 k-mesh) on 16 vCPUs (AMD EPYC), summing to 58 min.", "PBEsol+U single point, 6 runs (18 atoms, spin-polarised): from 14 s (32 k-points, light settings) to 57 s (256 k-points) on 4 vCPUs (AMD EPYC), summing to 2.9 min.", "PBEsol+U search for the lowest filling of the orbitals, 2 runs (18 atoms, 16 k-points, spin-polarised, light settings): 7 to 19 s each on 4 vCPUs (AMD EPYC).", "PBEsol+U relaxation (18 atoms, 100 k-points, spin-polarised, 7 steps): 27 s on 16 vCPUs (AMD EPYC).", "PBEsol+U single point with band energies (18 atoms, 200 k-points, bands at 62 k-points, spin-polarised): 24 s on 16 vCPUs (AMD EPYC).", "PBEsol+U single point with band energies (18 atoms, 200 k-points, bands at 17 k-points, spin-polarised): 51 s on 4 vCPUs (AMD EPYC).", "PBEsol+U DFPT permittivity and Born charges with their ground state (18 atoms, 100 k-points, 240-point k-mesh for the field's response in a reduced basis, spin-polarised): 6.9 min on 16 vCPUs (AMD EPYC).", "phono3py and FourPhonon, phonon Boltzmann transport with three-phonon scattering and randomly sampled four-phonon processes, after a fit of force constants to given forces (9 atoms, 1,183 three-phonon q-points): 3.9 min on 16 vCPUs (AMD EPYC).", "Together these used 19 vCPU-hours."]}}